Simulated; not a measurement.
{"formula": "Sr3In2F12", "space_group": "P4/mbm", "property": "infrared spectrum", "method": {"name": "r²SCAN, from the harmonic vibrations at Γ and the Born charges", "program": "dft", "known_error": "In our tests of r²SCAN on 200 measured infrared and Raman lines of 41 crystals, half of the frequencies were within 1.6% and nine in ten within 7%, soft ones worst, but no intensity was compared with a measurement."}, "notes": ["By symmetry, the optical modes are 7A1g + 6B1g + 7B2g + 11Eg, seen in Raman spectra alone; 7A2u + 15Eu, seen in infrared spectra alone; and 4A1u + 6A2g + 7B1u + 3B2u, seen in neither.", "Only a few kinds of bond are examined in naming a mode's motion, so it may also stretch others.", "The lines are at their harmonic, transverse frequencies. Stability away from Γ wasn't calculated. Intensities are areas, averaged over directions and for a mole of the formula as it's written. A relative one has the largest as 100, and is null where symmetry forbids the line. Brackets give the direction of the field that is absorbed. Only the main shares of the kinetic energy are given.", "The remaining notes are on the crystal's structure and ground state.", "The gap of a halide in r²SCAN is typically 25 to 35% too narrow, by our tests."], "structure": {"cell": {"a": 9.121, "c": 5.453}, "sites": [["Sr", "2a", 0, 0, 0], ["Sr", "4h", 0.1786, 0.6786, 0.5], ["In", "4g", 0.3647, 0.8647, 0], ["F", "4f", 0, 0.5, 0.2384], ["F", "4g", 0.1949, 0.6949, 0], ["F", "16l", 0.0587, 0.2162, 0.264]], "relaxed_in": "r²SCAN", "starting_structure": "a calculated one from the Open Quantum Materials Database"}, "values": {"infrared_active_lines": 22, "strongest_line_cm-1": 197, "its_intensity_km_per_mol": 850, "total_intensity_km_per_mol": 3625, "highest_polar_longitudinal_frequency_cm-1": 490, "lines": [{"frequency_cm-1": 71, "symmetry": "Eu (⊥ c)", "relative_intensity": 3, "raman_active": false, "kinetic_energy": "In 49%, Sr 30%, F 21%", "motion": "shifts In₂F₁₂ groups"}, {"frequency_cm-1": 71, "symmetry": "B1g", "relative_intensity": null, "raman_active": true, "kinetic_energy": "Sr 67%, F 26%"}, {"frequency_cm-1": 78, "symmetry": "Eg", "relative_intensity": null, "raman_active": true, "kinetic_energy": "F 42%, In 34%, Sr 24%", "motion": "turns In₂F₁₂ groups"}, {"frequency_cm-1": 85, "symmetry": "A1u", "relative_intensity": null, "raman_active": false, "kinetic_energy": "Sr 60%, F 40%"}, {"frequency_cm-1": 89, "symmetry": "B1u", "relative_intensity": null, "raman_active": false, "kinetic_energy": "Sr 57%, F 24%, In 19%"}, {"frequency_cm-1": 93, "symmetry": "A1g", "relative_intensity": null, "raman_active": true, "kinetic_energy": "Sr 85%"}, {"frequency_cm-1": 98, "symmetry": "B1g", "relative_intensity": null, "raman_active": true, "kinetic_energy": "F 64%, Sr 32%", "motion": "turns In₂F₁₂ groups"}, {"frequency_cm-1": 98, "symmetry": "Eg", "relative_intensity": null, "raman_active": true, "kinetic_energy": "Sr 67%, F 31%"}, {"frequency_cm-1": 98, "symmetry": "Eu (⊥ c)", "relative_intensity": 51, "raman_active": false, "kinetic_energy": "Sr 67%, F 21%"}, {"frequency_cm-1": 100, "symmetry": "A2g", "relative_intensity": null, "raman_active": false, "kinetic_energy": "In 68%, F 25%", "motion": "turns In₂F₁₂ groups"}, {"frequency_cm-1": 102, "symmetry": "A2u (∥ c)", "relative_intensity": 2, "raman_active": false, "kinetic_energy": "Sr 67%, F 20%"}, {"frequency_cm-1": 103, "symmetry": "B1u", "relative_intensity": null, "raman_active": false, "kinetic_energy": "F 91%", "motion": "bends In₂F₁₂ groups"}, {"frequency_cm-1": 103, "symmetry": "Eu (⊥ c)", "relative_intensity": 22, "raman_active": false, "kinetic_energy": "F 56%, Sr 38%"}, {"frequency_cm-1": 106, "symmetry": "Eu (⊥ c)", "relative_intensity": 0, "raman_active": false, "kinetic_energy": "Sr 95%"}, {"frequency_cm-1": 107, "symmetry": "B1u", "relative_intensity": null, "raman_active": false, "kinetic_energy": "In 36%, Sr 36%, F 28%", "motion": "shifts In₂F₁₂ groups"}, {"frequency_cm-1": 108, "symmetry": "A2g", "relative_intensity": null, "raman_active": false, "kinetic_energy": "Sr 85%"}, {"frequency_cm-1": 113, "symmetry": "A2u (∥ c)", "relative_intensity": 46, "raman_active": false, "kinetic_energy": "Sr 62%, F 29%"}, {"frequency_cm-1": 131, "symmetry": "B2g", "relative_intensity": null, "raman_active": true, "kinetic_energy": "Sr 87%"}, {"frequency_cm-1": 133, "symmetry": "Eg", "relative_intensity": null, "raman_active": true, "kinetic_energy": "F 70%, In 23%", "motion": "bends In₂F₁₂ groups"}, {"frequency_cm-1": 137, "symmetry": "B1g", "relative_intensity": null, "raman_active": true, "kinetic_energy": "In 68%, F 31%", "motion": "bends In₂F₁₂ groups"}, {"frequency_cm-1": 153, "symmetry": "A1g", "relative_intensity": null, "raman_active": true, "kinetic_energy": "F 79%", "motion": "bends In₂F₁₂ groups"}, {"frequency_cm-1": 158, "symmetry": "Eg", "relative_intensity": null, "raman_active": true, "kinetic_energy": "F 100%", "motion": "bends In₂F₁₂ groups"}, {"frequency_cm-1": 160, "symmetry": "Eu (⊥ c)", "relative_intensity": 3, "raman_active": false, "kinetic_energy": "Sr 49%, F 39%"}, {"frequency_cm-1": 161, "symmetry": "A1u", "relative_intensity": null, "raman_active": false, "kinetic_energy": "F 77%, Sr 23%", "motion": "bends In₂F₁₂ groups"}, {"frequency_cm-1": 163, "symmetry": "B2g", "relative_intensity": null, "raman_active": true, "kinetic_energy": "In 71%, F 20%", "motion": "bends In₂F₁₂ groups"}, {"frequency_cm-1": 163, "symmetry": "B2u", "relative_intensity": null, "raman_active": false, "kinetic_energy": "F 100%", "motion": "bends In₂F₁₂ groups"}, {"frequency_cm-1": 173, "symmetry": "A2u (∥ c)", "relative_intensity": 2, "raman_active": false, "kinetic_energy": "F 96%", "motion": "bends In₂F₁₂ groups"}, {"frequency_cm-1": 177, "symmetry": "Eu (⊥ c)", "relative_intensity": 3, "raman_active": false, "kinetic_energy": "Sr 45%, F 31%, In 24%"}, {"frequency_cm-1": 177, "symmetry": "Eg", "relative_intensity": null, "raman_active": true, "kinetic_energy": "F 99%", "motion": "turns In₂F₁₂ groups"}, {"frequency_cm-1": 191, "symmetry": "B1u", "relative_intensity": null, "raman_active": false, "kinetic_energy": "F 100%", "motion": "bends In₂F₁₂ groups"}, {"frequency_cm-1": 194, "symmetry": "A2g", "relative_intensity": null, "raman_active": false, "kinetic_energy": "F 99%", "motion": "bends In₂F₁₂ groups"}, {"frequency_cm-1": 197, "symmetry": "Eu (⊥ c)", "relative_intensity": 100, "raman_active": false, "kinetic_energy": "F 68%, In 25%", "motion": "bends In₂F₁₂ groups"}, {"frequency_cm-1": 201, "symmetry": "A1g", "relative_intensity": null, "raman_active": true, "kinetic_energy": "In 70%, F 26%", "motion": "bends In₂F₁₂ groups"}, {"frequency_cm-1": 212, "symmetry": "A2u (∥ c)", "relative_intensity": 5, "raman_active": false, "kinetic_energy": "F 80%, Sr 20%"}, {"frequency_cm-1": 222, "symmetry": "Eg", "relative_intensity": null, "raman_active": true, "kinetic_energy": "F 92%", "motion": "bends In₂F₁₂ groups"}, {"frequency_cm-1": 223, "symmetry": "A2g", "relative_intensity": null, "raman_active": false, "kinetic_energy": "F 83%", "motion": "bends In₂F₁₂ groups"}, {"frequency_cm-1": 236, "symmetry": "A1u", "relative_intensity": null, "raman_active": false, "kinetic_energy": "F 83%, Sr 17%", "motion": "bends In₂F₁₂ groups"}, {"frequency_cm-1": 239, "symmetry": "B2u", "relative_intensity": null, "raman_active": false, "kinetic_energy": "F 100%", "motion": "bends In₂F₁₂ groups"}, {"frequency_cm-1": 250, "symmetry": "Eg", "relative_intensity": null, "raman_active": true, "kinetic_energy": "F 89%", "motion": "bends In₂F₁₂ groups"}, {"frequency_cm-1": 253, "symmetry": "A2u (∥ c)", "relative_intensity": 0, "raman_active": false, "kinetic_energy": "F 91%", "motion": "bends In₂F₁₂ groups"}, {"frequency_cm-1": 256, "symmetry": "Eu (⊥ c)", "relative_intensity": 46, "raman_active": false, "kinetic_energy": "F 81%, Sr 18%", "motion": "bends In₂F₁₂ groups"}, {"frequency_cm-1": 274, "symmetry": "B1g", "relative_intensity": null, "raman_active": true, "kinetic_energy": "F 93%", "motion": "bends In₂F₁₂ groups"}, {"frequency_cm-1": 274, "symmetry": "B1u", "relative_intensity": null, "raman_active": false, "kinetic_energy": "F 83%, In 17%", "motion": "stretches In–F"}, {"frequency_cm-1": 283, "symmetry": "Eu (⊥ c)", "relative_intensity": 7, "raman_active": false, "kinetic_energy": "F 90%", "motion": "bends In₂F₁₂ groups"}, {"frequency_cm-1": 285, "symmetry": "Eg", "relative_intensity": null, "raman_active": true, "kinetic_energy": "F 98%", "motion": "bends In₂F₁₂ groups"}, {"frequency_cm-1": 289, "symmetry": "A2u (∥ c)", "relative_intensity": 40, "raman_active": false, "kinetic_energy": "F 72%, In 20%"}, {"frequency_cm-1": 293, "symmetry": "B1u", "relative_intensity": null, "raman_active": false, "kinetic_energy": "F 96%", "motion": "bends In₂F₁₂ groups"}, {"frequency_cm-1": 302, "symmetry": "B2g", "relative_intensity": null, "raman_active": true, "kinetic_energy": "F 100%", "motion": "bends In₂F₁₂ groups"}, {"frequency_cm-1": 305, "symmetry": "B1g", "relative_intensity": null, "raman_active": true, "kinetic_energy": "F 99%", "motion": "bends In₂F₁₂ groups"}, {"frequency_cm-1": 309, "symmetry": "Eu (⊥ c)", "relative_intensity": 9, "raman_active": false, "kinetic_energy": "F 93%", "motion": "bends In₂F₁₂ groups"}, {"frequency_cm-1": 310, "symmetry": "B2g", "relative_intensity": null, "raman_active": true, "kinetic_energy": "F 96%", "motion": "bends In₂F₁₂ groups"}, {"frequency_cm-1": 313, "symmetry": "Eu (⊥ c)", "relative_intensity": 0, "raman_active": false, "kinetic_energy": "F 92%", "motion": "bends In₂F₁₂ groups"}, {"frequency_cm-1": 321, "symmetry": "B2u", "relative_intensity": null, "raman_active": false, "kinetic_energy": "F 100%", "motion": "stretches In–F antisymmetrically"}, {"frequency_cm-1": 329, "symmetry": "A1g", "relative_intensity": null, "raman_active": true, "kinetic_energy": "F 100%", "motion": "stretches In–F"}, {"frequency_cm-1": 341, "symmetry": "Eg", "relative_intensity": null, "raman_active": true, "kinetic_energy": "F 97%", "motion": "stretches In–F antisymmetrically"}, {"frequency_cm-1": 347, "symmetry": "B2g", "relative_intensity": null, "raman_active": true, "kinetic_energy": "F 91%"}, {"frequency_cm-1": 350, "symmetry": "Eg", "relative_intensity": null, "raman_active": true, "kinetic_energy": "F 97%", "motion": "stretches In–F antisymmetrically"}, {"frequency_cm-1": 352, "symmetry": "Eu (⊥ c)", "relative_intensity": 2, "raman_active": false, "kinetic_energy": "F 96%"}, {"frequency_cm-1": 357, "symmetry": "A1u", "relative_intensity": null, "raman_active": false, "kinetic_energy": "F 100%", "motion": "stretches In–F antisymmetrically"}, {"frequency_cm-1": 361, "symmetry": "A2g", "relative_intensity": null, "raman_active": false, "kinetic_energy": "F 96%", "motion": "bends In₂F₁₂ groups"}, {"frequency_cm-1": 361, "symmetry": "A1g", "relative_intensity": null, "raman_active": true, "kinetic_energy": "F 100%", "motion": "bends In₂F₁₂ groups"}, {"frequency_cm-1": 396, "symmetry": "B2g", "relative_intensity": null, "raman_active": true, "kinetic_energy": "F 90%", "motion": "stretches In–F symmetrically"}, {"frequency_cm-1": 399, "symmetry": "A1g", "relative_intensity": null, "raman_active": true, "kinetic_energy": "F 94%", "motion": "stretches In–F symmetrically"}, {"frequency_cm-1": 403, "symmetry": "B1u", "relative_intensity": null, "raman_active": false, "kinetic_energy": "F 78%, In 22%", "motion": "stretches In–F antisymmetrically"}, {"frequency_cm-1": 421, "symmetry": "Eu (⊥ c)", "relative_intensity": 17, "raman_active": false, "kinetic_energy": "F 92%", "motion": "stretches In–F"}, {"frequency_cm-1": 425, "symmetry": "A2u (∥ c)", "relative_intensity": 40, "raman_active": false, "kinetic_energy": "F 79%, In 20%", "motion": "stretches In–F antisymmetrically"}, {"frequency_cm-1": 441, "symmetry": "B1g", "relative_intensity": null, "raman_active": true, "kinetic_energy": "F 87%", "motion": "stretches In–F antisymmetrically"}, {"frequency_cm-1": 442, "symmetry": "Eg", "relative_intensity": null, "raman_active": true, "kinetic_energy": "F 87%", "motion": "stretches In–F antisymmetrically"}, {"frequency_cm-1": 459, "symmetry": "Eu (⊥ c)", "relative_intensity": 26, "raman_active": false, "kinetic_energy": "F 85%", "motion": "stretches In–F antisymmetrically"}, {"frequency_cm-1": 484, "symmetry": "A1g", "relative_intensity": null, "raman_active": true, "kinetic_energy": "F 98%", "motion": "stretches In–F symmetrically"}, {"frequency_cm-1": 485, "symmetry": "B2g", "relative_intensity": null, "raman_active": true, "kinetic_energy": "F 95%", "motion": "stretches In–F symmetrically"}, {"frequency_cm-1": 486, "symmetry": "A2g", "relative_intensity": null, "raman_active": false, "kinetic_energy": "F 83%, In 15%", "motion": "stretches In–F antisymmetrically"}, {"frequency_cm-1": 489, "symmetry": "Eu (⊥ c)", "relative_intensity": 0, "raman_active": false, "kinetic_energy": "F 99%", "motion": "stretches In–F"}]}, "ground_state": {"method": "r²SCAN", "program": "dft", "energy_above_hull_meV_per_atom": 16, "magnetic_order": "none"}, "notes_on_the_results": {"notes": ["The Born charges, as means over directions and each element's atoms, are 2.50 for Sr, 3.15 for In and −1.15 for F. A line's dipole needn't follow from the mean Born charges, since their principal values run from −1.46 to −0.94 for F."]}, "run_times": {"this_property": ["r²SCAN DFPT Γ-point phonons, permittivity and Born charges with their ground state (34 atoms, 24 k-points, further k-points of its own for the field's response): 1.8 min on 16 vCPUs (Intel Xeon)."]}}